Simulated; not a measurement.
{"formula": "Ti5Pt4Zn", "space_group": "P4/mmm", "property": "magnetic ground state among collinear orders", "method": {"name": "r²SCAN", "program": "dft", "known_error": "On metals with no moment on V to Ni or in an f shell in our tests, it told rightly whether a magnet has a net moment or is an antiferromagnet in 4 of 7, gave moments to 7 of 18 that have no magnetic order, and made weak magnets' moments several times too large. Its competing phases and elements may have used any of our builds. Put on one zero, their energies agreed within 0.13 meV per atom in nine of ten, but about one magnetic run in fifty ended in another state."}, "notes": ["The moments are spins alone, and a site's is that within a sphere whose radius is about 0.4 of its atom's shortest bond.", "A label such as Ti1 counts that element's sites, in the structure's order.", "The values with spin–orbit coupling rest on a further run, with no atom moved and the spins started along c. All the others leave it out.", "r²SCAN can give a metal moments that are too large, or that the real one lacks, and can choose the wrong order."], "caution": "Some of these results are doubtful; see the notes after them.", "structure": {"cell": {"a": 2.819, "c": 19.363}, "sites": [["Ti", "1a", 0, 0, 0], ["Ti", "2g", 0, 0, 0.2001], ["Ti", "2g", 0, 0, 0.3992], ["Pt", "2h", 0.5, 0.5, 0.0998], ["Pt", "2h", 0.5, 0.5, 0.2998], ["Zn", "1d", 0.5, 0.5, 0.5]], "relaxed_in": "r²SCAN", "starting_structure": "a calculated one from the Alexandria database"}, "values": {"magnetic_order": "antiferromagnetic", "kind_of_order_is_decided_in_this_method": false, "net_moment_μB_per_formula_unit": 0.0, "site_moments_μB": {"Ti1": [0.61, -0.61], "Ti2": [0.62, -0.62], "Ti3": [0.72, -0.72]}, "with_spin_orbit": {"sizes_of_spin_moments_μB": {"Ti": {"from": 0.57, "to": 0.7}}}, "without_it_on_the_same_k_points": {"sizes_of_spin_moments_μB": {"Ti": {"from": 0.58, "to": 0.7}}}, "list_of_orders": [{"order": "the ground state's order (spins opposed in all of the Ti2–Ti3 pairs at 3.87 Å, all of the Ti1–Ti2 pairs at 3.88 Å and all of the Ti3–Ti3 pairs at 3.91 Å)", "energy_meV_per_magnetic_atom": -11.8}, {"order": "spins opposed in all of the Ti2–Ti3 pairs at 3.87 Å, half of the Ti1–Ti2 pairs at 3.88 Å and all of the Ti3–Ti3 pairs at 3.91 Å", "energy_meV_per_magnetic_atom": -10.9}, {"order": "spins opposed in half of the Ti2–Ti3 pairs at 3.87 Å, all of the Ti1–Ti2 pairs at 3.88 Å and all of the Ti3–Ti3 pairs at 3.91 Å", "energy_meV_per_magnetic_atom": -10.4}, {"order": "parallel spins", "energy_meV_per_magnetic_atom": 0}]}, "ground_state": {"method": "r²SCAN", "program": "dft", "energy_above_hull_meV_per_atom": 46}, "notes_on_the_results": {"notes": ["By their coarse meshes of k-points, the list's energies can be several meV off.", "The magnetic order is undecided, since the lowest states are too close to rank with confidence. One of them has a net moment of 0.7 μB per formula unit, and the values are for another. Spins are parallel out to 2.82 Å, and opposed in all of the Ti2–Ti3 pairs at 3.85 Å and in all of the Ti1–Ti2 pairs at 3.87 Å. The spins form alternating (001) layers, 3.9 Å apart.", "This is the lowest state found from 30 collinear starts. The list's distances and energies, per Ti, are from rougher runs with fewer k-points, on the structure relaxed from parallel spins. With the two compared states relaxed and with the full k-points, this state lies 14.3 meV per Ti below parallel spins. The list leaves out further states, from −9.4 up."]}}